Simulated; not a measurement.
{"formula": "Nb2FeGe2", "space_group": "C2/m", "property": "altermagnetism and spin splitting", "method": {"name": "r²SCAN", "program": "dft", "known_error": "Its classing of a given order agreed with a second analysis for all 137 antiferromagnets in our tests, so it is as sure as the calculated order and structure."}, "notes": ["The remaining notes are on the crystal's structure and ground state.", "r²SCAN puts the magnetic metals Cr, Fe and Co too low in energy beside many of their compounds, so one that has been made can seem unstable, most of all where that element is among its competing phases.", "r²SCAN can give a metal moments that are too large, or that the real one lacks, and can choose the wrong order."], "values": {"is_altermagnet": false, "largest_spin_moment_within_a_sphere_μB": 1.95}, "structure": {"cell": {"a": 9.665, "b": 3.875, "c": 9.294, "beta": 117.63}, "sites": [["Nb", "4i", 0.0047, 0, 0.1739], ["Nb", "4i", 0.185, 0, 0.6017], ["Fe", "4i", 0.2868, 0, 0.1414], ["Ge", "4i", 0.3527, 0, 0.9266], ["Ge", "4i", 0.4705, 0, 0.6193]], "relaxed_in": "r²SCAN", "starting_structure": "a calculated one from the Alexandria database"}, "ground_state": {"method": "r²SCAN", "program": "dft", "energy_above_hull_meV_per_atom": 132, "magnetic_order": "antiferromagnetic"}, "notes_on_the_results": {"notes": ["In the calculated order, spins are parallel out to 3.87 Å, and opposed in all of the Fe–Fe pairs at 4.91 Å and in all at 5.21 Å. The real crystal's pattern can be another.", "It isn't an altermagnet, since a translation takes one spin's atoms to the other's, which makes the two spins' bands the same at every k-point. None of the orders that were searched is one."]}}